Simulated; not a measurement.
{"formula": "Tl2AcNpSe4", "space_group": "P2/m", "property": "effective masses", "method": {"name": "r²SCAN+rVV10 without spin–orbit coupling or phonons, as the bare bands' conductivity masses, averaged over each edge's carriers at 300 K", "program": "The DFT code and BoltzTraP2 26.3.1", "known_error": "We have no test on magnets or on f bands, whose masses depend strongly on the functional."}, "notes": ["A carrier's mass is the harmonic mean over directions.", "The distance to the next band is the least at one k-point, among the states within 0.1 eV of the edge.", "The moments are held in their order, which a real crystal may have lost at 300 K. Another order, even of nearly the same energy, can halve or double a heavy mass.", "Values are capped at 50 mₑ. A heavier mass is only rough, and the interpolation's noise can make it far too light.", "In reality an actinide's 5f bands are much changed by spin–orbit coupling and by correlation, which are left out, so the figures for any edge that is made of them are only a rough guide.", "The remaining notes are on the crystal's structure and ground state.", "A partly filled 5f shell has several states in r²SCAN, and a calculation can end in one that is up to 0.1 eV per atom above the lowest, with another gap and another ranking of the magnetic orders.", "The ground state's moments on neptunium are the spins alone, without the orbital moments that spin–orbit coupling brings. The real moments on neptunium, and their order, may be quite different, or they may vanish.", "r²SCAN puts the filled 5f levels of neptunium too high and the empty ones too low, so the real gap may be much wider than r²SCAN's.", "With spin–orbit coupling a gap in r²SCAN+rVV10 is usually too narrow, so it needn't be nearer the real one than the gap without.", "r²SCAN+rVV10 can choose the wrong magnetic order, or give one to a crystal that really has none."], "structure": {"cell": {"a": 7.641, "b": 4.406, "c": 8.014, "beta": 108.48}, "sites": [["Tl", "1a", 0, 0, 0], ["Tl", "1e", 0.5, 0.5, 0], ["Ac", "1f", 0, 0.5, 0.5], ["Np", "1g", 0.5, 0, 0.5], ["Se", "2m", 0.2522, 0, 0.7186], ["Se", "2n", 0.2744, 0.5, 0.2877]], "relaxed_in": "r²SCAN+rVV10", "starting_structure": "a calculated one from the Alexandria database"}, "values": {"electron_mass_mₑ": 1.4, "electron_masses_by_direction_mₑ": {"along b": 0.78, "at 6° from a": 1.6, "at 6° from the normal to the ab plane": 4.1}, "electron_density_of_states_mass_mₑ": 2.7, "effective_density_of_conduction_states_at_300_K_per_cm3": 1.1e+20, "distance_to_the_next_conduction_band_of_its_spin_eV": 0.03, "hole_mass_mₑ": 0.78, "hole_masses_by_direction_mₑ": {"along b": 0.28, "along [101]": 3.5, "at 3° from [10−1]": "over 50"}, "hole_density_of_states_mass_mₑ": 1.9, "effective_density_of_valence_states_at_300_K_per_cm3": 6.5e+19, "distance_to_the_next_valence_band_of_its_spin_eV": 0.22}, "ground_state": {"method": "r²SCAN+rVV10", "program": "dft", "energy_above_hull_meV_per_atom": 25, "magnetic_order": "antiferromagnetic"}, "notes_on_the_results": {"notes": ["Holes: 0.28 mₑ along b, 3.47 along [101] and 2100 at 3° from [10−1], with a harmonic mean of 0.78. Their density-of-states mass, with all bands and valleys, is 1.89 mₑ. At the edge's own wavevector, the next band of its spin lies 0.30 eV lower. Among the states within 0.1 eV of the edge, that vertical distance falls to about 0.22 eV.", "The magnetic cell is twice as large as the crystal's primitive cell. That folds the bands, so the next band can be the same one, brought from another wavevector."]}, "run_times": {"this_property": ["r²SCAN+rVV10 single point with band energies, 7 runs (16 atoms, 72 k-points, spin-polarised): from 2.0 min (bands at 39 k-points) to 9.3 min (bands at 268 k-points) on 16 vCPUs (Intel Xeon), summing to 39 min.", "BoltzTraP2, band interpolation and Boltzmann transport (16 atoms, 16 bands, 787 irreducible k-points): 23 s on 4 vCPUs (AMD EPYC).", "Together these used 11 vCPU-hours."]}}